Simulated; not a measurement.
{"formula": "CrSi", "space_group": "P4/nmm", "property": "relaxed structure and formation energy", "method": {"name": "r²SCAN", "program": "dft", "known_error": "On alloys and other crystals with few anions or none in our tests, it missed measured formation enthalpies by 0.05 eV per atom and volumes by 1.5% on average. Its competing phases and elements may have used any of our builds. Put on one zero, their energies agreed within 0.13 meV per atom in nine of ten, but about one magnetic run in fifty ended in another state."}, "notes": ["A learned potential took the relaxation's first steps, and DFT finished it. No distortion of lower symmetry was looked for, except any that an order of spins or orbitals brings, so the crystal may be unstable against one.", "The hull is built from a list of measured and predicted phases of these elements, in the same method. Most of those were relaxed by a learned potential and then loosely by DFT, which in a few left the potential's cell as it was.", "In our tests the cohesive energies of 22 transition metals missed by 0.4 eV per atom on average, and a compound carries its elements' errors in proportion.", "The states at the Fermi level are averaged over about 0.1 eV.", "r²SCAN puts the magnetic metals Cr, Fe and Co too low in energy beside many of their compounds, so one that has been made can seem unstable, most of all where that element is among its competing phases. In our tests, the formation energies of CoSb, Co₂P, Zr₂Co, HfCo₂, FeGe, FeSi and Cr₃Si lay about 0.1 to 0.2 eV per atom above measured ones, but those of Pt's alloys with Cr or Fe (CrPt₃, FePt, FePt₃ and Fe₃Pt) lay about as far below."], "structure": {"origin_choice": 2, "cell": {"a": 3.007, "c": 5.116}, "sites": [["Cr", "2c", 0.25, 0.25, 0.1388], ["Si", "2c", 0.25, 0.25, 0.6341]], "relaxed_in": "r²SCAN", "before_relaxation": {"source": "a calculated one from the Alexandria database", "space_group": "P4/nmm", "origin_choice": 2, "cell": {"a": 3.029, "c": 5.163}, "sites": [["Cr", "2c", 0.25, 0.25, 0.1395], ["Si", "2c", 0.25, 0.25, 0.6347]]}}, "values": {"formation_energy_eV_per_atom": -0.141, "energy_above_hull_meV_per_atom": 97, "cohesive_energy_eV_per_atom": 4.22, "band_gap_eV": 0.0, "states_at_fermi_level_per_eV_per_atom": 0.29, "unenhanced_sommerfeld_coefficient_mJ_per_K2_per_mol_of_atoms": 0.69, "density_g_per_cm3": 5.75, "volume_Å3_per_atom": 11.57, "magnetic_order": "none", "dimensions_of_bonding": 3, "is_polar": false, "nearest_neighbours_Å": {"Cr–Si": 2.42}, "neighbours": {"Cr": "6 Si (4 at 2.42, 1 at 2.53 and 1 at 2.58 Å) and 8 Cr (4 at 2.56 and 4 at 3.01 Å)", "Si": "6 Cr (4 at 2.42, 1 at 2.53 and 1 at 2.58 Å) and 4 Si at 2.53 Å"}, "lowest_mixture_of_other_formulas": [{"formula": "Cr5Si3", "space_group": "P6_3/mcm", "share_of_atoms": 0.571, "formation_energy_eV_per_atom": -0.216, "structure_is_by_analogy": true}, {"formula": "CrSi2", "space_group": "I4/mmm", "share_of_atoms": 0.429, "formation_energy_eV_per_atom": -0.267, "structure_is_from": "the Materials Project"}], "energy_above_that_mixture_meV_per_atom": 97}, "measured": ["Measured on CrSi (P213): band gap 0 eV (metallic, no gap).", "Measured on CrSi (cubic, P213): density 5.43 g/cm³ (theoretical density).", "Measured on CrSi (P213): density 5.43 g/cm³ (pycnometry).", "Measured on CrSi (P213): formation enthalpy -15 kcal/mol (298 K).", "Measured on CrSi (P213): formation enthalpy -53.6 kJ/mol, or -0.278 eV/atom.", "Measured on CrSi (P213): volume 12.33 Å³/atom (diffraction)."], "notes_on_the_results": {"notes": ["The formation energy is relative to antiferromagnetic bcc Cr and diamond Si.", "Another structure of this formula, a measured one (COD 1010034) in space group P2_13, lies 27 meV per atom below the crystal. That structure has a formation energy of −0.168 eV per atom and 12.3 Å³ per atom, and is listed with 8 atoms in its primitive cell. On its own mesh of k-points, that structure's gap is zero in r²SCAN.", "The Cr₅Si₃ in the mixture lies 29 meV per atom below a measured form, which is in space group I4/mcm (COD 1527284).", "The CrSi₂ in the mixture lies 21 meV per atom below a measured form, which is in space group P6_422 (COD 1532201).", "No lower state came from starting with parallel or opposed spins.", "Its electrons could fill whole bands, but these overlap the next by at least 0.96 eV."]}, "run_times": {"relaxation_and_ground_state": ["The learned potential PET-OMat, first guess at the structure, which DFT may not use (4 atoms): 14 s on 4 vCPUs (AMD EPYC).", "r²SCAN single point, 18 runs: from 4 s (4 atoms, 800 k-points, light settings) to 13 s (8 atoms, 320 k-points, spin-polarised, light settings) on 4 vCPUs (AMD EPYC), summing to 2.4 min.", "r²SCAN single point (16 atoms, 192 k-points, spin-polarised, light settings): 8 s on 16 vCPUs (AMD EPYC).", "r²SCAN relaxation (4 atoms, 810 k-points, 6 steps): 9 s on 4 vCPUs (AMD EPYC).", "r²SCAN relaxation, 3 runs: from 10 s (4 atoms, 4,356 k-points, 5 steps) to 13 s (8 atoms, 392 k-points, spin-polarised, 8 steps) on 16 vCPUs (AMD EPYC), summing to 33 s.", "r²SCAN single point with band energies (4 atoms, 968 k-points, bands at 403 k-points): 8 s on 4 vCPUs (AMD EPYC).", "Together these used 22 vCPU-minutes."]}}